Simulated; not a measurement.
{"material": "amorphous Si₇₃Ba₁₇Ge₁₀ oxide", "nominal_atomic_percent": {"Ba": 6.01, "Ge": 3.53, "O": 64.66, "Si": 25.8}, "how_its_cells_were_made": "The learned potential PET-MAD-S 1.6 cooled 6 melts of about 100 atoms (starting temperature 3700 to 4300 K) at 82 to 94 K/ps, with its pressure corrected to DFT's, to 45% of their starting temperature, and then to 300 K in a few ps. VASP, in r²SCAN+rVV10 without spin, then relaxed each glass's atoms and volume at 0 K. Springs kept the hot anions from pairing. So fast a quench leaves more disorder than a real glass has, and the composition may really crystallise or unmix.", "cell": "Number 3 of 6. One cell's values scatter about the glass's.", "atoms_in_the_cell": {"Ba": 6, "Ge": 4, "O": 66, "Si": 26}, "structure": {"method": "A learned potential's quench, last relaxed in r²SCAN+rVV10 by our DFT code.", "cubic_cell_side_angstrom": 11.635, "positions_angstrom": {"Ba": [[3.26, 10.71, 2.97], [0.88, 11.41, 6.79], [1.49, 2.68, 9.76], [3.87, 5.64, 10.16], [9.15, 9.46, 9.19], [5.86, 8.39, 0.58]], "Ge": [[6.46, 9.19, 4.32], [1.64, 11.24, 11.06], [11.08, 6.2, 9.74], [7.52, 7.56, 6.52]], "O": [[7.9, 5.91, 6.92], [11.51, 7.36, 8.41], [10.12, 11.58, 2.28], [0.81, 10.62, 3.23], [9.52, 2.26, 6.83], [5.35, 2.93, 3.26], [6.43, 7.63, 5.18], [10.26, 7.79, 4.23], [5.35, 9.24, 3.07], [7.86, 2.49, 11.43], [3.35, 3.36, 1.59], [6.94, 8.26, 7.98], [3.53, 3.55, 8.36], [10.1, 11.54, 8.02], [9.2, 0.19, 11.41], [8.15, 3.51, 4.88], [8.92, 8.62, 6.26], [1.86, 7.95, 10.07], [2.84, 0.79, 0.04], [6.12, 10.16, 9.37], [9.93, 7.3, 1.69], [11.54, 5.8, 3.17], [0.7, 5.14, 10.14], [1.54, 11.38, 9.38], [7.35, 1.23, 5.82], [3.28, 7.63, 5.78], [10.29, 10.41, 4.76], [3.4, 7.39, 0.51], [4.49, 9.19, 7.52], [2.21, 4.74, 3.49], [0.16, 1.96, 7.91], [5.1, 1.44, 1.11], [0.92, 2.61, 2.56], [7.83, 7.52, 10.58], [1.85, 8.97, 7.54], [7.76, 3.61, 2.21], [5.62, 0.39, 7.56], [3.03, 2.22, 4.0], [10.41, 9.65, 0.5], [2.13, 9.81, 0.29], [4.8, 10.61, 0.46], [0.17, 0.26, 0.19], [5.77, 3.93, 0.71], [7.29, 3.41, 7.4], [6.96, 5.22, 9.37], [10.58, 7.56, 10.77], [3.02, 10.31, 5.6], [4.95, 0.82, 10.11], [1.09, 6.18, 5.5], [8.05, 5.14, 0.08], [8.14, 9.26, 3.75], [9.7, 2.07, 9.54], [10.04, 3.09, 3.08], [0.23, 3.72, 4.82], [3.22, 4.92, 6.05], [6.45, 10.37, 5.65], [5.37, 5.17, 7.4], [4.96, 7.79, 9.74], [2.31, 6.49, 7.92], [5.0, 0.73, 4.85], [8.97, 5.56, 3.46], [7.49, 0.68, 9.5], [9.47, 5.58, 9.47], [11.28, 1.12, 4.37], [0.78, 7.78, 0.93], [4.81, 3.0, 5.94]], "Si": [[3.22, 9.08, 6.54], [10.16, 6.62, 3.14], [2.37, 3.25, 2.89], [4.58, 2.27, 4.54], [8.09, 2.61, 6.23], [11.08, 11.28, 3.59], [2.5, 6.32, 6.3], [10.86, 8.08, 0.62], [1.45, 7.75, 8.53], [4.46, 0.42, 11.63], [0.85, 5.14, 4.29], [11.41, 2.59, 3.74], [8.11, 5.99, 10.3], [10.42, 11.26, 0.72], [8.57, 1.4, 10.48], [8.72, 3.95, 3.44], [5.54, 8.78, 8.67], [6.08, 0.25, 6.0], [4.2, 4.07, 7.02], [4.92, 2.92, 1.68], [10.27, 1.5, 8.07], [6.93, 4.93, 7.78], [6.01, 0.13, 9.11], [2.11, 8.19, 0.07], [7.42, 3.79, 0.65], [9.41, 9.06, 4.74]]}}, "density": {"method": "The volume that VASP's r²SCAN+rVV10 gave after the learned potential's quench.", "known_error": "It was 4% from the measured density (root mean square) in 45 oxide glasses and dense films.", "g_per_cm3": 3.06}, "thermal_conductivity": {"method": "Calculated by the harmonic theory of Allen and Feldman, in r²SCAN+rVV10 without spin, by our plane-wave PAW DFT code. That relaxed the cell's atoms again at its volume, to 0.003 eV/Å, and found its force constants by perturbation theory, at 500 eV and Γ. They were interpolated to 4×4×4 wavevectors, with the long-ranged forces of the Born charges. A mode's diffusivity sums its couplings to the others by the heat flux, and we gave that sum's delta function a Gaussian's standard deviation of 1.3 meV, which is four spacings of the lower half of the modes. The modes have Bose–Einstein statistics, and the structure is frozen at every temperature. Anharmonicity, the long free paths of sound waves, any electrons' heat and a film's interfaces are left out.", "known_error": "It usually reads low, and it failed its check on films. For about 55 bulk oxide glasses at room temperature, it gave a median 0.8 of the measured value, and 0.65 to 1.1 for eight in ten. About a quarter of those were measured as diffusivities, which we multiplied by our own heat capacities. For 19 oxide and nitride films the median was 0.8 too, but that range was 0.5 to 1.6, and it predicted the changes between one laboratory's films no better than assuming none. In–Zn and In–Ga–Zn oxides read 0.45 to 0.75, and no oxide of Hf or Zr could be checked. Other temperatures are nearly unchecked, and the cold values can be much lower still, as Si₃N₄'s was at 100 K.", "at_300_k_w_per_m_k": 0.69, "along_x_y_and_z_at_300_k_w_per_m_k": [0.678, 0.689, 0.701], "by_temperature_w_per_m_k": {"100 K": 0.37, "150 K": 0.495, "200 K": 0.581, "250 K": 0.643, "300 K": 0.69, "400 K": 0.755, "500 K": 0.797, "600 K": 0.825}}, "dielectric_response": {"method": "Perturbation theory in r²SCAN+rVV10 by our DFT code, on a shifted 2×2×2 mesh, with the ions' part from the harmonic modes at Γ. One soft mode can dominate that part in a cell.", "known_error": "These weren't themselves checked against measurements. In 356 oxide cells both constants were a median 2% above those of a method in VASP, whose static constant erred by about 25% against measured oxides. That one was 1.6 to 1.8 times too high for five of nine films with much La or Zr, and only 0.4 to 0.6 of the four highest measured constants, those of Nb₂O₅, SrTa₂O₆, LaLuO₃ and a bismuth borate.", "electronic_dielectric_constant": 2.41, "static_dielectric_constant": 5.96, "mean_born_charges_e": {"Ba": 2.6, "Ge": 2.99, "O": -1.68, "Si": 3.2}}, "run_times": ["r²SCAN+rVV10 relaxation, perturbation theory with a field and Allen–Feldman sums in our DFT code (102 atoms): 497 s on 16 vCPUs (AMD EPYC)."]}